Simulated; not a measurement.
{"formula": "C17H17BrO5", "space_group": "P2_1", "property": "relaxed structure and formation energy", "method": {"name": "r²SCAN+rVV10", "program": "dft", "known_error": "On molecular and organic crystals with hydrogen in our tests, none with a Hubbard U, it put 14 formation energies 0.1 eV per atom below their measured enthalpies, and made volumes 5% too small, on average. Its competing phases and elements may have used any of our builds. Put on one zero, their energies agreed within 0.13 meV per atom in nine of ten, but about one magnetic run in fifty ended in another state."}, "notes": ["The hull is built from a list of measured and predicted phases of these elements, in the same method. Most of those were relaxed by a learned potential and then loosely by DFT, which in a few left the potential's cell as it was.", "The formation energy leaves out zero-point energy, which matters with so much hydrogen.", "The cohesive energy is relative to free atoms, and not to free molecules.", "An organic compound can lie far above the hull and still keep, since its bonds change only over high barriers.", "The groups are judged by their atoms' distances, and leave out bonds to metals.", "A label such as C1 counts that element's sites, in the structure's order.", "The formation energy is relative to graphite, H₂ molecules, O₂ molecules and solid Br₂.", "Our list of phases has no other structure of this formula, so none was compared.", "In a crystal of molecules, the gap in r²SCAN+rVV10 was typically 35 to 45% narrower than by G₀W₀ in our tests."], "values": {"formation_energy_eV_per_atom": -0.265, "energy_above_hull_meV_per_atom": 213, "cohesive_energy_eV_per_atom": 4.93, "band_gap_eV": 3.76, "gap_is_direct": true, "least_direct_gap_eV": 3.76, "density_g_per_cm3": 1.69, "volume_Å3_per_atom": 9.36, "magnetic_order": "none", "covalent_groups_of_non_metals_per_formula_unit": {"C17H17BrO5": 1}, "dimensions_of_bonding": 0, "is_polar": true, "nearest_neighbours_Å": {"H–O": 0.98, "C–H": 1.08, "C–O": 1.21, "C–C": 1.36, "C–Br": 1.9}, "neighbours": {"C1 and C2": "1 O at 1.24 to 1.33 Å and 2 C at 1.36 to 1.52 Å", "C3 and C16": "3 C at 1.36 to 1.50 Å", "C4, C6 and C9": "2 H at 1.09 to 1.10 Å (106 to 107° apart) and 2 C at 1.48 to 1.53 Å (C–C–C 110 to 113°)", "C5": "3 H at 1.09 Å and 1 C at 1.49 Å", "C7": "1 O at 1.40 Å and 3 C (1 at 1.50, 1 at 1.53 and 1 at 1.57 Å)", "C8": "1 H at 1.09 Å, 1 O at 1.48 Å and 2 C at 1.49 and 1.57 Å", "C10": "2 O at 1.21 and 1.33 Å (123° apart) and 1 C at 1.53 Å", "C11, C12, C13 and C14": "1 H at 1.08 Å and 2 C at 1.39 to 1.40 Å (C–C–C 119 to 121°)", "C15": "2 C at 1.39 Å (122° apart) and 1 Br at 1.90 Å", "C17": "2 H at 1.09 Å (108° apart), 1 O at 1.47 Å and 1 C at 1.49 Å (O–C–C 109°)", "H1": "1 O at 0.98 Å, facing 1 O at 1.77 Å (O–H···O 154°)", "H2, H3, H4, H5, H6, H7, H8, H9, H10, H11, H12, H13, H14, H15, H16 and H17": "1 C at 1.08 to 1.10 Å", "O1 and O4": "2 C at 1.33 to 1.48 Å (107 to 114° apart)", "O2": "1 H at 0.98 Å and 1 C at 1.40 Å", "O3 and O5": "1 C at 1.21 to 1.24 Å", "Br": "1 C at 1.90 Å"}, "lowest_mixture_of_other_formulas": [{"formula": "C", "share_of_atoms": 0.388}, {"formula": "(H3O)Br·3H2O", "space_group": "P2_1", "share_of_atoms": 0.35, "formation_energy_eV_per_atom": -0.999, "structure_is_from": "the Materials Project"}, {"formula": "CH4", "space_group": "I-43m", "share_of_atoms": 0.188, "formation_energy_eV_per_atom": -0.258, "structure_is_from": "the Materials Project"}, {"formula": "H2O", "space_group": "R-3", "share_of_atoms": 0.075, "formation_energy_eV_per_atom": -1.067, "structure_is_from": "the Materials Project"}], "energy_above_that_mixture_meV_per_atom": 213}, "structure": {"cell": {"a": 7.282, "b": 9.179, "c": 11.758, "beta": 107.71}, "sites": [["C", "2a", 0.0074, 0, 0.1751], ["C", "2a", 0.015, 0.2721, 0.7219], ["C", "2a", 0.0363, 0.4259, 0.7367], ["C", "2a", 0.0424, 0.6922, 0.1813], ["C", "2a", 0.0791, 0.8114, 0.6774], ["C", "2a", 0.0809, 0.9337, 0.0831], ["C", "2a", 0.1017, 0.5311, 0.659], ["C", "2a", 0.1362, 0.6697, 0.7409], ["C", "2a", 0.1668, 0.7835, 0.1244], ["C", "2a", 0.2969, 0.4848, 0.6465], ["C", "2a", 0.3901, 0.3257, 0.2015], ["C", "2a", 0.3983, 0.3275, 0.321], ["C", "2a", 0.4479, 0.0619, 0.6543], ["C", "2a", 0.4552, 0.0624, 0.7736], ["C", "2a", 0.4642, 0.4438, 0.1559], ["C", "2a", 0.4788, 0.4453, 0.3941], ["C", "2a", 0.4923, 0.4446, 0.5232], ["H", "2a", 0.0081, 0.0993, 0.5091], ["H", "2a", 0.0402, 0.4264, 0.9999], ["H", "2a", 0.0669, 0.3085, 0.3835], ["H", "2a", 0.0934, 0.1607, 0.8859], ["H", "2a", 0.0917, 0.9002, 0.741], ["H", "2a", 0.1159, 0.5915, 0.2192], ["H", "2a", 0.175, 0.8358, 0.6244], ["H", "2a", 0.1881, 1.0047, 0.0637], ["H", "2a", 0.1902, 0.7252, 0.0491], ["H", "2a", 0.286, 0.6702, 0.7976], ["H", "2a", 0.3076, 0.8, 0.1901], ["H", "2a", 0.3292, 0.2333, 0.1455], ["H", "2a", 0.3414, 0.2355, 0.3574], ["H", "2a", 0.3758, 0.1508, 0.5975], ["H", "2a", 0.3969, 0.1533, 0.8102], ["H", "2a", 0.3986, 0.0206, 0.426], ["H", "2a", 0.4718, 0.8369, 0.4369], ["O", "2a", 0.0251, 0.6425, 0.8256], ["O", "2a", 0.047, 0.0452, 0.4486], ["O", "2a", 0.0509, 0.2072, 0.6391], ["O", "2a", 0.3047, 0.4867, 0.5348], ["O", "2a", 0.4335, 0.4543, 0.7322], ["Br", "2a", 0.4596, 0.4407, 0.9935]], "relaxed_in": "r²SCAN+rVV10", "before_relaxation": {"source": "a measured one from the Crystallography Open Database", "space_group": "P2_1", "cell": {"a": 7.392, "b": 9.334, "c": 11.812, "beta": 106.23}, "sites": [["C", "2a", 0.0093, 0, 0.1773], ["C", "2a", 0.0132, 0.2745, 0.7219], ["C", "2a", 0.0356, 0.4275, 0.7353], ["C", "2a", 0.045, 0.6985, 0.1805], ["C", "2a", 0.0818, 0.8067, 0.6764], ["C", "2a", 0.0859, 0.9366, 0.0851], ["C", "2a", 0.1027, 0.5306, 0.6581], ["C", "2a", 0.1356, 0.6667, 0.7393], ["C", "2a", 0.169, 0.789, 0.1246], ["C", "2a", 0.2943, 0.4831, 0.6444], ["C", "2a", 0.3856, 0.3315, 0.2008], ["C", "2a", 0.3948, 0.3334, 0.3198], ["C", "2a", 0.4476, 0.0612, 0.6577], ["C", "2a", 0.4559, 0.0609, 0.7768], ["C", "2a", 0.461, 0.4455, 0.1544], ["C", "2a", 0.4766, 0.4484, 0.3911], ["C", "2a", 0.4897, 0.4475, 0.5201], ["H", "2a", 0.0003, 0.0901, 0.4968], ["H", "2a", 0.0158, 0.4277, 0.9896], ["H", "2a", 0.05, 0.3027, 0.3712], ["H", "2a", 0.0697, 0.1701, 0.8816], ["H", "2a", 0.0976, 0.8842, 0.7343], ["H", "2a", 0.114, 0.61, 0.2128], ["H", "2a", 0.1628, 0.8247, 0.6249], ["H", "2a", 0.1848, 0.9999, 0.071], ["H", "2a", 0.1876, 0.7372, 0.0556], ["H", "2a", 0.2718, 0.6708, 0.7846], ["H", "2a", 0.2941, 0.8012, 0.1823], ["H", "2a", 0.3287, 0.2534, 0.1522], ["H", "2a", 0.3447, 0.2554, 0.3531], ["H", "2a", 0.3895, 0.1391, 0.6093], ["H", "2a", 0.4056, 0.1385, 0.8104], ["H", "2a", 0.4123, 0.0157, 0.4373], ["H", "2a", 0.476, 0.8506, 0.4468], ["O", "2a", 0.0233, 0.6416, 0.823], ["O", "2a", 0.041, 0.0445, 0.4477], ["O", "2a", 0.0481, 0.2093, 0.6402], ["O", "2a", 0.3059, 0.4892, 0.5335], ["O", "2a", 0.4242, 0.4486, 0.7268], ["Br", "2a", 0.4521, 0.443, 0.992]]}}, "measured": ["Measured at 100 K: a = 7.392 Å, b = 9.334 Å, c = 11.812 Å and β = 106.23° (Journal of the American Chemical Society, 2005; COD 4112041). The relaxed volume is 4.3% smaller. In the measured cell, the relaxed fractional coordinates put every atom but H within 0.11 Å of its measured place, and every H within 0.20 Å. A measured place of H is often rough, above all where it was found with X-rays, which hardly see H and put it too near the atom that it is bonded to."], "notes_on_the_results": {"notes": ["DFT reaches this structure both by itself and after a learned potential has taken the relaxation's first steps. No distortion of lower symmetry was looked for, except any that an order of spins or orbitals brings, so the crystal may be unstable against one.", "The strongest bonds, judged by their lengths, form separate C₁₇H₁₇O₅Br groups, and the shortest contact between those is H–O at 1.77 Å. Between atoms other than H it is O–O at 2.68 Å.", "No moments survive from a start with parallel spins.", "The band gap is direct, at the zone-boundary point k = (0.5, 0, −0.5). Here k is in the reciprocal axes of the conventional cell."]}, "run_times": {"relaxation_and_ground_state": ["The learned potential PET-MAD, first guess at the structure, which DFT may not use (80 atoms): 80 s on 4 vCPUs (AMD EPYC).", "r²SCAN+rVV10 single point, 2 runs (80 atoms, 12 k-points, spin-polarised): 17 to 22 s each on 16 vCPUs.", "r²SCAN+rVV10 relaxation, 5 runs (80 atoms): from 13 s (16 k-points, 2 steps) to 1.7 min (12 k-points, 15 steps) on 16 vCPUs, summing to 3.5 min.", "r²SCAN+rVV10 single point with band energies, 2 runs (80 atoms, 16 k-points): 31 s (bands at 5 k-points) and 61 s (bands at 62 k-points) on 16 vCPUs (Intel Xeon).", "Together these used 96 vCPU-minutes."]}}